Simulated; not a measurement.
{"formula": "CoNi14Cu", "space_group": "Amm2", "property": "band gap", "method": {"name": "HSE06, without phonons or spin–orbit coupling", "program": "dft", "known_error": "In our tests HSE06 closed several narrow gaps, of up to 0.3 eV, and an optical one of 0.75 eV. A zero can also be false where the real crystal has a lower symmetry."}, "notes": ["The remaining notes are on the crystal's structure and ground state.", "r²SCAN puts the magnetic metals Cr, Fe and Co too low in energy beside many of their compounds, so one that has been made can seem unstable, most of all where that element is among its competing phases.", "r²SCAN can give a metal moments that are too large, or that the real one lacks, and can choose the wrong order."], "structure": {"cell": {"a": 8.073, "b": 4.941, "c": 8.514}, "sites": [["Co", "2a", 0, 0, 0], ["Ni", "2b", 0.5, 0, 0.1639], ["Ni", "2b", 0.5, 0, 0.6634], ["Ni", "4c", 0.2488, 0, 0.8324], ["Ni", "4c", 0.251, 0, 0.3311], ["Ni", "4d", 0, 0.2489, 0.7491], ["Ni", "4e", 0.5, 0.2495, 0.9134], ["Ni", "8f", 0.2501, 0.2495, 0.0817], ["Cu", "2a", 0, 0, 0.4987]], "relaxed_in": "r²SCAN", "starting_structure": "a calculated one from the Alexandria database"}, "values": {"band_gap_eV": 0.0}, "ground_state": {"method": "r²SCAN", "program": "dft", "energy_above_hull_meV_per_atom": 37, "band_gap_eV": 0.0, "magnetic_order": "ferromagnetic"}, "notes_on_the_results": {"notes": ["Neither spin has a gap at the Fermi level in HSE06."]}, "run_times": {"this_property": ["HSE06 single point with band energies (16 atoms, 108 k-points, bands at 11 k-points, spin-polarised): 3.9 min on 16 vCPUs (AMD EPYC).", "HSE06 single point (16 atoms, 108 k-points, spin-polarised): 2.3 min on 16 vCPUs (AMD EPYC).", "Together these used 99 vCPU-minutes."]}}